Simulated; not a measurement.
{"formula": "C10H10FeN4O10", "space_group": "P-1", "property": "relaxed structure and formation energy", "method": {"name": "r²SCAN+rVV10", "program": "dft", "known_error": "On molecular and organic crystals with hydrogen in our tests, none with a Hubbard U, it put 14 formation energies 0.1 eV per atom below their measured enthalpies, and made volumes 5% too small, on average. Its competing phases and elements may have used any of our builds. Put on one zero, their energies agreed within 0.13 meV per atom in nine of ten, but about one magnetic run in fifty ended in another state."}, "notes": ["The hull is built from a list of measured and predicted phases of these elements, in the same method. Most of those were relaxed by a learned potential and then loosely by DFT, which in a few left the potential's cell as it was.", "In our tests the cohesive energies of 22 transition metals missed by 0.4 eV per atom on average, and a compound carries its elements' errors in proportion.", "The formation energy leaves out zero-point energy, which matters with so much hydrogen, and in our tests those of compounds rich in N–H bonds lay 0.06 to 0.19 eV per atom below their measured enthalpies.", "The cohesive energy is relative to free atoms, and not to free molecules.", "An organic compound can lie far above the hull and still keep, since its bonds change only over high barriers.", "The groups are judged by their atoms' distances, and leave out bonds to metals.", "A label such as C1 counts that element's sites, in the structure's order.", "The formation energy is relative to ferromagnetic bcc Fe, graphite, O₂ molecules, N₂ molecules and H₂ molecules.", "Our list of phases has no other structure of this formula, so none was compared.", "Without a U, the gap in r²SCAN+rVV10 of a compound with moments on an open d shell can be several times too narrow.", "r²SCAN+rVV10 can choose the wrong magnetic order, or give one to a crystal that really has none."], "caution": "Some of these results are doubtful; see the notes after them.", "structure": {"cell": {"a": 4.799, "b": 6.392, "c": 12.145, "alpha": 75.37, "beta": 85.2, "gamma": 69.09}, "sites": [["Fe", "1a", 0, 0, 0], ["C", "2i", 0.0947, 0.8535, 0.7851], ["C", "2i", 0.0857, 0.2768, 0.1469], ["C", "2i", 0.1808, 0.7587, 0.5843], ["C", "2i", 0.1992, 0.8688, 0.6746], ["C", "2i", 0.3224, 0.0981, 0.7527], ["O", "2i", 0.025, 0.6211, 0.6055], ["O", "2i", 0.1523, 0.247, 0.0478], ["O", "2i", 0.1663, 0.4056, 0.1908], ["O", "2i", 0.3031, 0.7965, 0.4927], ["O", "2i", 0.378, 0.7294, 0.0767], ["N", "2i", 0.1748, 0.997, 0.8323], ["N", "2i", 0.3407, 0.0255, 0.6571], ["H", "2i", 0.0589, 0.3925, 0.3141], ["H", "2i", 0.334, 0.5874, 0.111], ["H", "2i", 0.4205, 0.2199, 0.7631], ["H", "2i", 0.4466, 0.0815, 0.5845], ["H", "2i", 0.5603, 0.701, 0.0302]], "relaxed_in": "r²SCAN+rVV10", "before_relaxation": {"source": "a measured one from the Crystallography Open Database", "space_group": "P-1", "cell": {"a": 4.929, "b": 6.426, "c": 12.281, "alpha": 78.16, "beta": 85.17, "gamma": 72.78}, "sites": [["Fe", "1a", 0, 0, 0], ["C", "2i", 0.0869, 0.8532, 0.7822], ["C", "2i", 0.0966, 0.2761, 0.1514], ["C", "2i", 0.1805, 0.7557, 0.58], ["C", "2i", 0.1936, 0.8649, 0.6742], ["C", "2i", 0.3247, 0.092, 0.7561], ["O", "2i", 0.025, 0.613, 0.5968], ["O", "2i", 0.1626, 0.2417, 0.0532], ["O", "2i", 0.177, 0.4089, 0.1942], ["O", "2i", 0.305, 0.796, 0.4909], ["O", "2i", 0.3576, 0.742, 0.0677], ["N", "2i", 0.1698, 0.9977, 0.8317], ["N", "2i", 0.3439, 0.0184, 0.6608], ["H", "2i", 0.0479, 0.3917, 0.3405], ["H", "2i", 0.297, 0.63, 0.097], ["H", "2i", 0.4099, 0.1967, 0.7677], ["H", "2i", 0.4346, 0.0598, 0.6014], ["H", "2i", 0.489, 0.722, 0.026]]}}, "values": {"formation_energy_eV_per_atom": -0.71, "energy_above_hull_meV_per_atom": 119, "cohesive_energy_eV_per_atom": 5.08, "band_gap_eV": 0.57, "gap_is_direct": false, "least_direct_gap_eV": 0.62, "density_g_per_cm3": 1.98, "volume_Å3_per_atom": 9.62, "magnetic_order": "ferromagnetic", "kind_of_order_is_decided_in_this_method": false, "net_moment_μB_per_formula_unit": 4.0, "covalent_groups_of_non_metals_per_formula_unit": {"C5H3N2O4": 2, "H2O": 2}, "dimensions_of_bonding": 0, "is_polar": false, "nearest_neighbours_Å": {"O–H": 0.99, "N–H": 1.03, "C–H": 1.08, "C–O": 1.22, "C–N": 1.32, "Fe–O": 2.09}, "neighbours": {"Fe": "4 O (2 at 2.09 and 2 at 2.17 Å) and 2 N at 2.14 Å [FeO₄N₂ octahedron, angles 77 to 103°]", "C1 and C4": "1 N at 1.37 Å and 2 C at 1.39 to 1.47 Å", "C2 and C3": "2 O at 1.22 to 1.31 Å (122 to 125° apart) and 1 C at 1.47 Å", "C5": "1 H at 1.08 Å and 2 N at 1.32 and 1.34 Å (N–C–N 111°)", "O1": "1 H at 1.02 Å and 1 C at 1.31 Å", "O2": "1 C at 1.26 Å and 1 Fe at 2.17 Å (C–O–Fe 116°)", "O3 and O4": "1 C at 1.22 to 1.26 Å", "O5": "2 H at 0.99 Å (113° apart) and 1 Fe at 2.09 Å", "N1": "2 C at 1.32 and 1.37 Å (106° apart) and 1 Fe at 2.14 Å", "N2": "1 H at 1.03 Å and 2 C at 1.34 and 1.37 Å (C–N–C 108°)", "H1, H2 and H5": "1 O at 0.99 to 1.02 Å, facing 1 O at 1.53 to 1.70 Å (O–H···O 159 to 175°)", "H3": "1 C at 1.08 Å", "H4": "1 N at 1.03 Å, facing 1 O at 1.74 Å (N–H···O 155°)"}, "lowest_mixture_of_other_formulas": [{"formula": "NH4HCO3", "space_group": "Pccn", "share_of_atoms": 0.429, "formation_energy_eV_per_atom": -0.965, "structure_is_from": "the Materials Project"}, {"formula": "C3H3O3N3", "space_group": "C2/c", "share_of_atoms": 0.286, "formation_energy_eV_per_atom": -0.711, "structure_is_from": "the Materials Project"}, {"formula": "C", "share_of_atoms": 0.15}, {"formula": "Fe2O3", "space_group": "R-3c", "share_of_atoms": 0.071, "formation_energy_eV_per_atom": -1.735, "structure_is_from": "the Materials Project"}, {"formula": "CO2", "space_group": "Pa-3", "share_of_atoms": 0.064, "formation_energy_eV_per_atom": -1.384, "structure_is_from": "the Materials Project"}], "energy_above_that_mixture_meV_per_atom": 119}, "measured": ["Measured at 298 K: a = 4.929 Å, b = 6.426 Å, c = 12.281 Å, α = 78.16°, β = 85.17° and γ = 72.78° (Ohshima et al., Acta Crystallographica E, 2012; COD 2235790). The relaxed volume is 7.4% smaller. In the measured cell, the relaxed fractional coordinates put every atom but H within 0.15 Å of its measured place, and every H within 0.35 Å. A measured place of H is often rough, above all where it was found with X-rays, which hardly see H and put it too near the atom that it is bonded to.", "Measured: volume 10.39 Å³/atom (298 K, diffraction)."], "notes_on_the_results": {"notes": ["DFT reaches this structure both by itself and after a learned potential has taken the relaxation's first steps. No distortion of lower symmetry was looked for, except any that an order of spins or orbitals brings, so the crystal may be unstable against one.", "Another state ties with parallel spins, which are shown by convention.", "The lowest orders that were compared lie within 1 meV per magnetic atom of each other, so in this method the crystal would order only below about 10 K, if at all, unless other pairs of spins couple more strongly.", "Its volume ends 7% smaller than in the measured structure from which it began. The calculation leaves out thermal and zero-point expansion.", "The strongest bonds, judged by their lengths, form separate FeC₁₀O₁₀N₄H₁₀ groups, and the shortest contact between those is O–H at 1.69 Å. Between atoms other than H it is O–O at 2.64 Å.", "The magnetic order is undecided, since the lowest states are too close to rank with confidence.", "The band gap runs from the top of the valence bands at the zone-boundary point k = (0.5, 0, 0) in the minority spin to the bottom of the conduction bands at the zone-boundary point k = (0, 0.5, 0) in the other. The least direct gap within one spin lies at the zone-boundary point k = (0, 0.5, 0). Here k is in the reciprocal axes of the conventional cell."]}, "run_times": {"relaxation_and_ground_state": ["The learned potential PET-OMat, first guess at the structure, which DFT may not use (35 atoms): 15 s on 4 vCPUs (Intel Xeon).", "r²SCAN+rVV10 single point, 27 runs: from 9 s (35 atoms, 40 k-points, light settings) to 68 s (35 atoms, 144 k-points, spin-polarised) on 16 vCPUs (AMD EPYC), summing to 10 min.", "r²SCAN+rVV10 relaxation, 14 runs: from 18 s (35 atoms, 140 k-points, 2 steps) to 4.7 min (70 atoms, 32 k-points, spin-polarised, 16 steps) on 16 vCPUs (AMD EPYC), summing to 15 min.", "r²SCAN+rVV10 single point with band energies, 2 runs (35 atoms, 144 k-points, spin-polarised): 74 s (bands at 67 k-points) and 84 s (bands at 260 k-points) on 16 vCPUs (AMD EPYC).", "Together these used 7.3 vCPU-hours."]}}